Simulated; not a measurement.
{"conductor": "Al (fcc)", "space_group": "Fm-3m (225)", "shape": "a free-standing wire along [110]", "atoms_in_the_bare_cut's_repeat": "Al99", "nominal_diameter_nm_at_r²SCAN's_lattice": 2.66, "series": ["The wires of Al (fcc) along [110]"], "about": "The ballistic conductance counts the channels that are open along the current, with the atoms at rest. It's the most that this perfect periodic structure could pass, with ideal contacts, and isn't a resistivity: a real line conducts far less once it's longer than a mean free path, and roughness can scatter its surface's states most.", "method": "Plane-wave PAW DFT in VASP, in r²SCAN, PBEsol and RPBE, at 450 eV, with the datasets Al, about 11 Å of vacuum and no dipole correction. The structure is r²SCAN's, and in PBEsol and RPBE it's scaled evenly to that method's own bulk volume, without being relaxed again. The self-consistent run, which gives the work function, has a Gaussian smearing of 0.06 eV, and k-points that span 60 Å or more. In its fixed potential we took the bands and their slopes at 69 k-points in r²SCAN, on a mesh that is 3 times as fine near the Fermi level. Our own script then continued each level linearly across its cell of that mesh, found the chemical potential at 300 K, and averaged the number of open channels over the electrons' energies. The bulk's values are calculated likewise, along the same direction. The nominal diameter and cross-section are those of a cylinder that holds the conductor's atoms at the bulk's mean volume for an atom. The excess energy is at 0 K, over as much of the bulk crystal as its atoms make. 1 fΩ m² is 10⁻¹⁵ Ω m², and one quantum is 77.5 µS.", "structure_found_by": "Of the round cuts of about this diameter through the crystal, we took the one that breaks the fewest bonds for its girth, by a count of bonds and not by DFT. It keeps r²SCAN's bulk lattice along its axis, in the shortest repeat. PBEsol relaxed all its atoms, both as cut and from a shaken start with no symmetry. The shaken one ended no lower, to within 23 meV, so r²SCAN then relaxed the other. Longer repeats and other packings weren't searched, so it needn't be the lowest form, and a real wire might reconstruct or break up. r²SCAN's relaxation has 0.1 eV of smearing, and k-points that span 40 Å or more. With those it also tried a start with parallel moments and one with mixed signs. No moment of 0.1 μB stayed that lowers the cell by 3 meV, so the final runs start with no spin.", "tests": "Our sums gave free electrons' exact conductance within 1% in one, two and three dimensions, but they can miscount at a node or a small gap, usually upwards, unless the mesh there is very fine. Several metals' bulk conductances are within about 1% of those that a second code, our DFT code, gave by another method, and CoSi's and CuAl2's within 3%. A finer mesh moved most tested bulks' by at most about 1%. In six wires, of Cu, Ru, Mo, NiAl, CoSi and NbAs, a cutoff of 600 eV, 5 Å more vacuum or denser k-points in the self-consistent run moved r²SCAN's conductance by at most 1.3%, its excess energy by 0.2% and its work function by 0.09 eV (2%). Two other settings matter more. ", "lab_check": "The conductance hasn't been checked against measurements. The work functions missed our check, on 24 clean faces of ten elements, in films of 1.5 nm or more, against Derry, Kern and Worth's recommended values (as arXiv:1902.07811 quotes them). On average r²SCAN's were 0.28 eV (5.9%) off, PBEsol's 0.20 eV (4.2%) and RPBE's 0.41 eV (8.7%), mostly too low, where our mark was 5%. Their changes between faces were 38 to 43% off, against a mark of 35%, though about 89% had the right sign.", "results": {"r²SCAN": {"ballistic_conductance_along": {"[110]": {"in_quanta_of_2e2_over_h": 68.0, "per_area_of_the_cross_section_per_fOhm_m2": 0.946, "the_bulk's_per_fOhm_m2": 1.37, "over_the_bulk's": 0.689, "quanta_with_the_chemical_potential_shifted_by_eV": {"-0.2": 72.2, "-0.1": 66.3, "+0.1": 60.2, "+0.2": 63.2}, "conductivity_over_the_bulk's_if_all_states_had_one_lifetime": 0.483}}, "density_of_states_at_the_chemical_potential_per_eV_and_atom_of_the_conductor": 0.379, "the_bulk's_density_of_states": 0.375, "work_function_eV": 4.16, "excess_energy_eV_per_atom": 0.159, "excess_energy_per_nominal_surface_J_m2": 1.07}, "PBEsol": {"lengths_scaled_by": 1.0072, "ballistic_conductance_along": {"[110]": {"in_quanta_of_2e2_over_h": 69.7, "per_area_of_the_cross_section_per_fOhm_m2": 0.956, "the_bulk's_per_fOhm_m2": 1.46, "over_the_bulk's": 0.657, "quanta_with_the_chemical_potential_shifted_by_eV": {"-0.2": 74.6, "-0.1": 71.2, "+0.1": 66.4, "+0.2": 69.1}, "conductivity_over_the_bulk's_if_all_states_had_one_lifetime": 0.456}}, "density_of_states_at_the_chemical_potential_per_eV_and_atom_of_the_conductor": 0.425, "the_bulk's_density_of_states": 0.405, "work_function_eV": 4.15, "excess_energy_eV_per_atom": 0.165, "excess_energy_per_nominal_surface_J_m2": 1.09}, "RPBE": {"lengths_scaled_by": 1.0187, "ballistic_conductance_along": {"[110]": {"in_quanta_of_2e2_over_h": 69.0, "per_area_of_the_cross_section_per_fOhm_m2": 0.926, "the_bulk's_per_fOhm_m2": 1.44, "over_the_bulk's": 0.642, "quanta_with_the_chemical_potential_shifted_by_eV": {"-0.2": 74.2, "-0.1": 72.9, "+0.1": 64.6, "+0.2": 72.0}, "conductivity_over_the_bulk's_if_all_states_had_one_lifetime": 0.429}}, "density_of_states_at_the_chemical_potential_per_eV_and_atom_of_the_conductor": 0.444, "the_bulk's_density_of_states": 0.411, "work_function_eV": 4.05, "excess_energy_eV_per_atom": 0.132, "excess_energy_per_nominal_surface_J_m2": 0.85}}, "agreement_on_the_conductance_per_area": {"[110]": {"range_across_methods_as_percent_of_their_mean": 3, "it_is": "below the bulk's in every method"}}, "inside_the_wire": {"about": "In r²SCAN. The shares of the conductance along [110] weigh each state by its projections on the atoms' spheres, which favour d orbitals.", "a_bond_joins_atoms_of_the_ideal_cut_within_A": 3.38, "percent_of_the_bulk's_bonds_lost": 10, "mean_change_in_a_bond's_length_percent": -0.2, "widest_distance_across_between_nuclei_A": 26.3, "percent_of_atoms_that_lost_a_bond": 32, "percent_of_the_conductance_on_those": 34}, "structure_in_r²SCAN": {"repeat_A": [[2.8202, 0.0, 0.0]], "currents'_directions": {"[110]": [1.0, 0.0, 0.0]}, "atoms_A": [["Al", 0.0, 9.375, 16.238], ["Al", 1.41, 10.178, 18.527], ["Al", 1.41, 11.801, 16.231], ["Al", 1.41, 6.949, 16.245], ["Al", 1.41, 8.572, 13.949], ["Al", 0.0, 7.753, 18.533], ["Al", 0.0, 10.997, 13.943], ["Al", 0.0, 12.608, 18.523], ["Al", 0.0, 6.142, 13.952], ["Al", 1.41, 8.561, 20.827], ["Al", 1.41, 13.43, 13.94], ["Al", 1.41, 5.32, 18.536], ["Al", 1.41, 10.189, 11.649], ["Al", 0.0, 10.989, 20.825], ["Al", 0.0, 14.237, 16.23], ["Al", 0.0, 4.513, 16.246], ["Al", 0.0, 7.761, 11.651], ["Al", 0.0, 6.125, 20.835], ["Al", 0.0, 12.625, 11.641], ["Al", 1.41, 13.413, 20.817], ["Al", 1.41, 15.039, 18.517], ["Al", 1.41, 3.711, 13.958], ["Al", 1.41, 5.337, 11.659], ["Al", 0.0, 9.375, 23.132], ["Al", 0.0, 9.375, 9.344], ["Al", 0.0, 15.875, 13.938], ["Al", 0.0, 2.875, 18.538], ["Al", 1.41, 11.799, 23.114], ["Al", 1.41, 16.666, 16.23], ["Al", 1.41, 6.935, 23.137], ["Al", 1.41, 15.066, 11.636], ["Al", 1.41, 2.084, 16.246], ["Al", 1.41, 6.951, 9.362], ["Al", 1.41, 3.684, 20.84], ["Al", 1.41, 11.815, 9.338], ["Al", 0.0, 15.864, 20.825], ["Al", 0.0, 2.886, 11.651], ["Al", 0.0, 14.26, 23.093], ["Al", 0.0, 4.49, 9.383], ["Al", 0.0, 17.467, 18.556], ["Al", 0.0, 4.473, 23.172], ["Al", 0.0, 14.277, 9.304], ["Al", 0.0, 1.283, 13.92], ["Al", 1.41, 10.185, 25.426], ["Al", 1.41, 18.307, 13.937], ["Al", 1.41, 0.443, 18.539], ["Al", 1.41, 8.565, 7.05], ["Al", 0.0, 7.768, 25.445], ["Al", 0.0, 17.521, 11.652], ["Al", 0.0, 1.229, 20.824], ["Al", 0.0, 10.982, 7.031], ["Al", 0.0, 12.629, 25.378], ["Al", 0.0, 19.078, 16.256], ["Al", 0.0, -0.328, 16.22], ["Al", 0.0, 6.121, 7.098], ["Al", 1.41, 16.713, 23.125], ["Al", 1.41, 2.037, 9.351], ["Al", 1.41, 18.316, 20.859], ["Al", 1.41, 5.331, 25.42], ["Al", 1.41, 16.684, 9.364], ["Al", 1.41, 2.066, 23.112], ["Al", 1.41, 13.419, 7.056], ["Al", 1.41, 0.434, 11.617], ["Al", 1.41, 15.078, 25.351], ["Al", 1.41, 19.869, 18.573], ["Al", 1.41, -1.119, 13.903], ["Al", 1.41, 3.672, 7.125], ["Al", 0.0, 2.837, 25.484], ["Al", 0.0, 15.913, 6.992], ["Al", 1.41, 8.641, 27.776], ["Al", 1.41, 20.01, 11.698], ["Al", 1.41, -1.26, 20.778], ["Al", 1.41, 10.109, 4.7], ["Al", 0.0, 11.044, 27.732], ["Al", 0.0, 20.768, 13.978], ["Al", 0.0, -2.018, 18.498], ["Al", 0.0, 7.706, 4.744], ["Al", 0.0, 19.185, 23.173], ["Al", 0.0, -0.435, 9.303], ["Al", 0.0, 6.248, 27.758], ["Al", 0.0, 19.195, 9.449], ["Al", 0.0, -0.445, 23.027], ["Al", 0.0, 12.502, 4.718], ["Al", 1.41, 13.459, 27.664], ["Al", 1.41, 5.291, 4.812], ["Al", 1.41, 21.511, 16.277], ["Al", 1.41, -2.761, 16.199], ["Al", 0.0, 17.55, 25.433], ["Al", 0.0, 20.771, 20.878], ["Al", 0.0, -2.021, 11.598], ["Al", 0.0, 1.2, 7.043], ["Al", 1.41, 3.841, 27.701], ["Al", 1.41, 18.337, 7.2], ["Al", 1.41, 0.413, 25.276], ["Al", 1.41, 14.909, 4.775], ["Al", 0.0, 22.302, 18.545], ["Al", 0.0, -3.552, 13.93], ["Al", 0.0, 15.862, 27.655], ["Al", 0.0, 2.888, 4.821]]}, "run_times": ["r²SCAN relaxation of a bulk crystal, in VASP, 2 runs (1 atoms): 12 to 28 s each on 16 vCPUs (AMD EPYC).", "r²SCAN bands of a bulk crystal, in VASP (1 atoms): 173 s on 16 vCPUs (AMD EPYC).", "PBEsol relaxation of a bulk crystal, in VASP, 2 runs (1 atoms): 6 to 7 s each on 16 vCPUs (AMD EPYC).", "PBEsol bands of a bulk crystal, in VASP (1 atoms): 65 s on 16 vCPUs (AMD EPYC).", "RPBE relaxation of a bulk crystal, in VASP, 2 runs (1 atoms): 6 to 8 s each on 16 vCPUs (AMD EPYC).", "RPBE bands of a bulk crystal, in VASP (1 atoms): 56 s on 16 vCPUs (AMD EPYC).", "PBEsol relaxation of a wire, in VASP, 2 runs (99 atoms): 4,484 to 5,363 s each on 32 vCPUs (AMD EPYC).", "r²SCAN relaxation of a wire, in VASP (99 atoms): 8,398 s on 32 vCPUs (AMD EPYC).", "r²SCAN single point of a wire, in VASP, 2 runs (99 atoms): 3,359 to 6,898 s each on 32 vCPUs (AMD EPYC).", "r²SCAN bands of a wire, in VASP (99 atoms): 18,635 s on 32 vCPUs (AMD EPYC).", "r²SCAN single point of a bulk crystal, in VASP (1 atoms): 85 s on 16 vCPUs (AMD EPYC).", "PBEsol bands of a wire, in VASP (99 atoms): 19,303 s on 32 vCPUs (AMD EPYC).", "PBEsol single point of a bulk crystal, in VASP (1 atoms): 26 s on 16 vCPUs (AMD EPYC).", "RPBE bands of a wire, in VASP (99 atoms): 12,976 s on 32 vCPUs (AMD EPYC).", "RPBE single point of a bulk crystal, in VASP (1 atoms): 42 s on 16 vCPUs (AMD EPYC)."]}